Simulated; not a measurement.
{"material": "Si₀.₇₅Ge₀.₂₅/Ge on Si(001)", "family": "junctions of silicon, germanium and tin", "design": {"substrate": "Si", "face": "001", "first": "Si0.75Ge0.25", "second": "Ge"}, "junction": "Si₀.₇₅Ge₀.₂₅/Ge on Si(001)", "substrate": "Si", "face": "001", "method": "VASP. Each layer is strained to the substrate's lattice and relaxed in r²SCAN+rVV10. Its band edges are HSE06's, plus the shift that spin–orbit coupling gives the valence edge in r²SCAN. A superlattice of the two, relaxed in r²SCAN, lines them up. An alloy's conduction edge is the centre of its lowest unfolded valley. Its valence edge comes from the centre of its cell's three top levels, split again by the standard three-band formula, with its parents' calculated splitting under this strain and the cell's own strength of spin–orbit coupling.", "check_against_measurements": {"summary": "Against 19 measured junctions on (001), the barrier for holes missed by 0.10 eV on average, which passed narrowly. Most were measured by only one laboratory each, 17 have pure silicon as one side, and only three differ in tin, by up to 10%. The four barriers for electrons all join silicon to alloys with at most 35% germanium, so those in germanium-rich or tin alloys are unchecked, as are junctions of germanium with its tin alloys, the (110) face and the gaps.", "properties": {"barrier for holes": {"bar": "met", "least_change_taken_as_resolved": "0.2 eV"}, "barrier for electrons": {"bar": "missed, with only four measured junctions against the six needed, though those were 0.05 eV off on average", "least_change_taken_as_resolved": "0.2 eV"}}}, "limits": "The atoms are at rest and the interfaces abrupt. Each layer is taken as coherent and uniform, whether or not it could be grown so. This method's gaps are mostly too small, by up to about 0.3 eV in cubic III–V compounds, 0.5 in cubic II–VI ones and 0.9 in ZnO, so it can close a narrow gap that is really open. Against the centre of the top levels in cells of 256 atoms, in r²SCAN without spin–orbit coupling, an alloy's valence edge was mostly within 0.04 eV, but up to 0.12 too low in alloys of very unlike anions, whose highest, partly localised level lay up to 0.18 above it. The small cell also mixes the valleys, so the conduction edge can lie 0.3 eV above the cell's lowest level, and is then uncertain by about 0.1.", "definition": "A barrier is the step in energy that a carrier meets in passing from the first layer into the second, as the mean of the superlattice's two interfaces. For electrons it is the second layer's conduction edge less the first's, and for holes the first layer's valence edge less the second's.", "barriers_eV": {"HSE06": {"electrons": 0.316, "holes": -0.737}, "HSE06 with spin–orbit coupling": {"electrons": 0.316, "holes": -0.796}}, "alignment_as_calculated": "of type II, with electrons in the first layer and holes in the second, whose edges lie 0.14 eV apart (within the method's error of touching)", "first_layer": {"material": "Si0.75Ge0.25", "cell": "one special quasirandom structure of 32 atoms", "unstrained_a_by_Vegards_law_A": 5.486, "mean_strain_in_plane_percent": -0.98, "strain_along_growth_axis_percent": 0.56, "mean_tensile_stress_in_plane_GPa": -1.6, "mean_bond_lengths_A": {"Ge–Ge": 2.42, "Si–Ge": 2.38, "Si–Si": 2.348}, "band_gap_eV": {"HSE06": 0.975, "HSE06 with spin–orbit coupling": 0.935}, "HSE06_valleys_above_conduction_edge_eV": {"Δ": [0.0, 0.0, 0.12], "X": [0.1, 0.12, 0.21], "L": [0.86, 0.87, 0.86, 0.87], "Γ": [2.13]}, "splitting_of_top_two_valence_bands_from_its_parents_under_this_strain_eV": 0.054, "small_cells_own_highest_level_above_the_valence_edge_eV": -0.001, "structure_before_relaxing": {"cell_A": [[7.682, 0.0, 0.0], [0.0, 7.682, 0.0], [0.0, 0.0, 11.074]], "symbols": ["Si", "Si", "Si", "Ge", "Ge", "Si", "Si", "Si", "Si", "Si", "Si", "Si", "Ge", "Si", "Ge", "Si", "Si", "Si", "Si", "Si", "Ge", "Si", "Si", "Si", "Si", "Ge", "Ge", "Si", "Si", "Ge", "Si", "Si"], "positions_A": [[0.0, 0.0, 0.692], [1.92, 0.0, 2.076], [1.92, 1.92, 3.461], [0.0, 1.92, 4.845], [0.0, 0.0, 6.229], [1.92, 0.0, 7.614], [1.92, 1.92, 8.998], [0.0, 1.92, 10.382], [0.0, 3.841, 0.692], [1.92, 3.841, 2.076], [1.92, 5.762, 3.461], [0.0, 5.762, 4.845], [0.0, 3.841, 6.229], [1.92, 3.841, 7.614], [1.92, 5.762, 8.998], [0.0, 5.762, 10.382], [3.841, 0.0, 0.692], [5.762, 0.0, 2.076], [5.762, 1.92, 3.461], [3.841, 1.92, 4.845], [3.841, 0.0, 6.229], [5.762, 0.0, 7.614], [5.762, 1.92, 8.998], [3.841, 1.92, 10.382], [3.841, 3.841, 0.692], [5.762, 3.841, 2.076], [5.762, 5.762, 3.461], [3.841, 5.762, 4.845], [3.841, 3.841, 6.229], [5.762, 3.841, 7.614], [5.762, 5.762, 8.998], [3.841, 5.762, 10.382]]}, "structure_after_relaxing": {"cell_A": [[7.682, 0.0, 0.0], [0.0, 7.682, 0.0], [0.0, 0.0, 11.033]], "symbols": ["Si", "Si", "Si", "Ge", "Ge", "Si", "Si", "Si", "Si", "Si", "Si", "Si", "Ge", "Si", "Ge", "Si", "Si", "Si", "Si", "Si", "Ge", "Si", "Si", "Si", "Si", "Ge", "Ge", "Si", "Si", "Ge", "Si", "Si"], "positions_A": [[0.004, 0.008, 0.696], [1.928, -0.003, 2.059], [1.948, 1.92, 3.406], [0.002, 1.912, 4.779], [0.003, -0.018, 6.235], [1.925, 0.024, 7.614], [1.925, 1.92, 8.973], [0.011, 1.918, 10.343], [0.024, 3.835, 0.669], [1.924, 3.845, 2.053], [1.925, 5.763, 3.429], [0.031, 5.769, 4.81], [0.024, 3.858, 6.206], [1.948, 3.817, 7.593], [1.928, 5.762, 8.978], [-0.015, 5.765, 10.369], [3.837, 0.003, 0.69], [5.754, 0.023, 2.045], [5.732, 1.9, 3.431], [3.836, 1.936, 4.802], [3.838, 0.006, 6.212], [5.757, -0.003, 7.631], [5.759, 1.901, 8.999], [3.832, 1.914, 10.348], [3.818, 3.839, 0.665], [5.759, 3.816, 2.037], [5.758, 5.783, 3.456], [3.81, 5.745, 4.829], [3.817, 3.833, 6.185], [5.732, 3.844, 7.61], [5.755, 5.782, 9.005], [3.857, 5.769, 10.373]]}}, "second_layer": {"material": "Ge", "cell": "four atoms", "unstrained_a_by_Vegards_law_A": 5.65, "mean_strain_in_plane_percent": -3.86, "strain_along_growth_axis_percent": 2.84, "mean_tensile_stress_in_plane_GPa": -6.5, "mean_bond_lengths_A": {"Ge–Ge": 2.408}, "band_gap_eV": {"HSE06": 0.553, "HSE06 with spin–orbit coupling": 0.455}, "HSE06_valleys_above_conduction_edge_eV": {"Δ": [-0.0, -0.0, 0.68], "L": [0.13, 0.13, 0.13, 0.13], "X": [0.23, 0.23, 0.83], "Γ": [0.62]}, "r2SCAN_splitting_of_top_two_valence_bands_eV": 0.162, "structure_before_relaxing": {"cell_A": [[3.841, 0.0, 0.0], [0.0, 3.841, 0.0], [0.0, 0.0, 5.863]], "symbols": ["Ge", "Ge", "Ge", "Ge"], "positions_A": [[0.0, 0.0, 0.733], [1.92, 0.0, 2.199], [1.92, 1.92, 3.664], [0.0, 1.92, 5.13]]}, "structure_after_relaxing": {"cell_A": [[3.841, 0.0, 0.0], [0.0, 3.841, 0.0], [0.0, 0.0, 5.81]], "symbols": ["Ge", "Ge", "Ge", "Ge"], "positions_A": [[0.0, -0.0, 0.726], [1.92, 0.0, 2.179], [1.92, 1.92, 3.632], [-0.0, 1.92, 5.084]]}}, "superlattice_before_relaxing": {"cell_A": [[7.682, 0.0, 0.0], [0.0, 7.682, 0.0], [0.0, 0.0, 33.981]], "symbols": ["Si", "Si", "Si", "Ge", "Ge", "Si", "Si", "Si", "Si", "Si", "Si", "Si", "Ge", "Si", "Ge", "Si", "Si", "Si", "Si", "Si", "Ge", "Si", "Si", "Si", "Si", "Ge", "Ge", "Si", "Si", "Ge", "Si", "Si", "Si", "Si", "Si", "Ge", "Si", "Si", "Si", "Si", "Si", "Si", "Si", "Si", "Si", "Ge", "Ge", "Si", "Ge", "Ge", "Ge", "Ge", "Ge", "Ge", "Ge", "Ge", "Ge", "Ge", "Ge", "Ge", "Ge", "Ge", "Ge", "Ge", "Ge", "Ge", "Ge", "Ge", "Ge", "Ge", "Ge", "Ge", "Ge", "Ge", "Ge", "Ge", "Ge", "Ge", "Ge", "Ge", "Ge", "Ge", "Ge", "Ge", "Ge", "Ge", "Ge", "Ge", "Ge", "Ge", "Ge", "Ge", "Ge", "Ge", "Ge", "Ge"], "positions_A": [[0.004, 0.008, 0.696], [1.928, 7.679, 2.059], [1.948, 1.92, 3.406], [0.002, 1.912, 4.779], [0.003, 7.664, 6.235], [1.925, 0.024, 7.614], [1.925, 1.92, 8.973], [0.011, 1.918, 10.343], [0.024, 3.835, 0.669], [1.924, 3.845, 2.053], [1.925, 5.763, 3.429], [0.031, 5.769, 4.81], [0.024, 3.858, 6.206], [1.948, 3.817, 7.593], [1.928, 5.762, 8.978], [7.667, 5.765, 10.369], [3.837, 0.003, 0.69], [5.754, 0.023, 2.045], [5.732, 1.9, 3.431], [3.836, 1.936, 4.802], [3.838, 0.006, 6.212], [5.757, 7.679, 7.631], [5.759, 1.901, 8.999], [3.832, 1.914, 10.348], [3.818, 3.839, 0.665], [5.759, 3.816, 2.037], [5.758, 5.783, 3.456], [3.81, 5.745, 4.829], [3.817, 3.833, 6.185], [5.732, 3.844, 7.61], [5.755, 5.782, 9.005], [3.857, 5.769, 10.373], [0.004, 0.008, 11.729], [1.928, 7.679, 13.092], [1.948, 1.92, 14.44], [0.002, 1.912, 15.812], [0.024, 3.835, 11.703], [1.924, 3.845, 13.086], [1.925, 5.763, 14.462], [0.031, 5.769, 15.843], [3.837, 0.003, 11.723], [5.754, 0.023, 13.078], [5.732, 1.9, 14.464], [3.836, 1.936, 15.835], [3.818, 3.839, 11.698], [5.759, 3.816, 13.07], [5.758, 5.783, 14.489], [3.81, 5.745, 15.862], [0.0, 0.0, 17.276], [1.92, 0.0, 18.728], [1.92, 1.92, 20.181], [0.0, 1.92, 21.634], [0.0, 0.0, 23.086], [1.92, 0.0, 24.539], [1.92, 1.92, 25.992], [0.0, 1.92, 27.444], [0.0, 0.0, 28.897], [1.92, 0.0, 30.349], [1.92, 1.92, 31.802], [0.0, 1.92, 33.255], [0.0, 3.841, 17.276], [1.92, 3.841, 18.728], [1.92, 5.762, 20.181], [0.0, 5.762, 21.634], [0.0, 3.841, 23.086], [1.92, 3.841, 24.539], [1.92, 5.762, 25.992], [0.0, 5.762, 27.444], [0.0, 3.841, 28.897], [1.92, 3.841, 30.349], [1.92, 5.762, 31.802], [0.0, 5.762, 33.255], [3.841, 0.0, 17.276], [5.762, 0.0, 18.728], [5.762, 1.92, 20.181], [3.841, 1.92, 21.634], [3.841, 0.0, 23.086], [5.762, 0.0, 24.539], [5.762, 1.92, 25.992], [3.841, 1.92, 27.444], [3.841, 0.0, 28.897], [5.762, 0.0, 30.349], [5.762, 1.92, 31.802], [3.841, 1.92, 33.255], [3.841, 3.841, 17.276], [5.762, 3.841, 18.728], [5.762, 5.762, 20.181], [3.841, 5.762, 21.634], [3.841, 3.841, 23.086], [5.762, 3.841, 24.539], [5.762, 5.762, 25.992], [3.841, 5.762, 27.444], [3.841, 3.841, 28.897], [5.762, 3.841, 30.349], [5.762, 5.762, 31.802], [3.841, 5.762, 33.255]]}, "superlattice_after_relaxing": {"cell_A": [[7.682, 0.0, 0.0], [0.0, 7.682, 0.0], [0.0, 0.0, 33.981]], "symbols": ["Si", "Si", "Si", "Ge", "Ge", "Si", "Si", "Si", "Si", "Si", "Si", "Si", "Ge", "Si", "Ge", "Si", "Si", "Si", "Si", "Si", "Ge", "Si", "Si", "Si", "Si", "Ge", "Ge", "Si", "Si", "Ge", "Si", "Si", "Si", "Si", "Si", "Ge", "Si", "Si", "Si", "Si", "Si", "Si", "Si", "Si", "Si", "Ge", "Ge", "Si", "Ge", "Ge", "Ge", "Ge", "Ge", "Ge", "Ge", "Ge", "Ge", "Ge", "Ge", "Ge", "Ge", "Ge", "Ge", "Ge", "Ge", "Ge", "Ge", "Ge", "Ge", "Ge", "Ge", "Ge", "Ge", "Ge", "Ge", "Ge", "Ge", "Ge", "Ge", "Ge", "Ge", "Ge", "Ge", "Ge", "Ge", "Ge", "Ge", "Ge", "Ge", "Ge", "Ge", "Ge", "Ge", "Ge", "Ge", "Ge"], "positions_A": [[0.003, 0.004, 0.711], [1.93, 7.678, 2.059], [1.95, 1.919, 3.407], [0.001, 1.912, 4.777], [0.003, 7.665, 6.238], [1.926, 0.025, 7.618], [1.925, 1.921, 8.977], [0.012, 1.918, 10.345], [0.03, 3.839, 0.682], [1.925, 3.846, 2.06], [1.926, 5.764, 3.432], [0.032, 5.77, 4.812], [0.025, 3.858, 6.207], [1.949, 3.816, 7.596], [1.928, 5.761, 8.982], [7.667, 5.765, 10.372], [3.837, -0.002, 0.692], [5.75, 0.017, 2.045], [5.73, 1.9, 3.426], [3.837, 1.936, 4.803], [3.838, 0.007, 6.216], [5.756, 7.68, 7.637], [5.758, 1.901, 9.004], [3.831, 1.914, 10.352], [3.811, 3.845, 0.672], [5.757, 3.822, 2.035], [5.756, 5.783, 3.461], [3.809, 5.745, 4.833], [3.817, 3.833, 6.188], [5.731, 3.844, 7.615], [5.754, 5.782, 9.011], [3.857, 5.769, 10.379], [0.005, 0.008, 11.728], [1.924, 7.679, 13.097], [1.947, 1.922, 14.442], [0.006, 1.916, 15.825], [0.025, 3.834, 11.705], [1.924, 3.845, 13.088], [1.921, 5.761, 14.466], [0.03, 5.765, 15.851], [3.836, 0.005, 11.729], [5.758, 0.024, 13.076], [5.735, 1.896, 14.47], [3.834, 1.917, 15.831], [3.817, 3.838, 11.701], [5.759, 3.815, 13.074], [5.762, 5.787, 14.487], [3.812, 5.764, 15.85], [0.011, -0.022, 17.268], [1.926, 0.001, 18.722], [1.922, 1.921, 20.172], [-0.002, 1.921, 21.621], [-0.001, -0.0, 23.077], [1.92, 0.0, 24.534], [1.92, 1.921, 25.991], [-0.001, 1.921, 27.445], [-0.002, 0.0, 28.899], [1.919, -0.001, 30.348], [1.919, 1.914, 31.802], [0.009, 1.915, 33.274], [0.005, 3.862, 17.259], [1.924, 3.839, 18.714], [1.925, 5.76, 20.17], [-0.0, 5.76, 21.621], [-0.001, 3.841, 23.079], [1.92, 3.841, 24.534], [1.92, 5.761, 25.991], [-0.001, 5.761, 27.445], [-0.0, 3.841, 28.902], [1.919, 3.842, 30.358], [1.917, 5.768, 31.808], [0.004, 5.768, 33.28], [3.831, 0.002, 17.245], [5.756, -0.004, 18.704], [5.76, 1.92, 20.16], [3.843, 1.921, 21.624], [3.842, 0.001, 23.08], [5.762, -0.0, 24.535], [5.762, 1.921, 25.99], [3.842, 1.921, 27.446], [3.843, -0.0, 28.901], [5.762, 0.001, 30.36], [5.762, 1.92, 31.819], [3.831, 1.917, 33.268], [3.836, 3.837, 17.239], [5.758, 3.844, 18.704], [5.757, 5.761, 20.166], [3.842, 5.761, 21.627], [3.842, 3.84, 23.081], [5.762, 3.841, 24.535], [5.762, 5.761, 25.99], [3.842, 5.761, 27.446], [3.841, 3.841, 28.904], [5.763, 3.841, 30.361], [5.764, 5.763, 31.817], [3.836, 5.766, 33.265]]}, "run_times": ["r²SCAN+rVV10 relaxation of a strained layer in VASP, 2 runs (4 to 32 atoms): 154 to 1,002 s each on 16 vCPUs (Intel Xeon).", "r²SCAN and HSE06 levels of a strained layer in VASP, 2 runs (4 to 32 atoms): 197 to 1,385 s each on 16 vCPUs (AMD EPYC).", "r²SCAN levels of a strained layer, without and with spin–orbit coupling, in VASP, 2 runs (4 to 32 atoms): 65 to 451 s each on 16 vCPUs (Intel Xeon).", "r²SCAN relaxation of the superlattice in VASP (96 atoms): 467 s on 60 vCPUs (Intel Xeon)."]}